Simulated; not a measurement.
{"formula": "C8H10Cl2N6Zn", "space_group": "C2/c", "property": "refractive index and optical absorption", "method": {"name": "r²SCAN+rVV10 by independent particles, moved to HSE06's gap, without excitons, local fields, phonons or spin–orbit coupling", "program": "dft", "known_error": "In our tests on three crystals of molecules or rare-gas atoms the refractive index was 6 to 9% too high, partly because their relaxed cells are denser than the measured ones."}, "notes": ["Local fields, which are strong in a molecule or a molecular ion, would lower the index most along its bonds, and can halve the birefringence.", "The onsets rest on HSE06's gap, which is too narrow in such crystals, and leave out excitons, which lower a real edge and so take back much of that error, or reverse it. In our two tests, that gap lay 0.3 and 0.4 eV above the measured edge of absorption.", "Coordinates of k are in the reciprocal axes of the conventional cell.", "The remaining notes are on the crystal's structure and ground state.", "In a crystal of molecules, the gap in r²SCAN+rVV10 was typically 35 to 45% narrower than by G₀W₀ in our tests."], "values": {"refractive_index_at_long_wavelengths": 1.77, "electronic_permittivity": 3.12, "refractive_index_at_589_nm": 1.81, "refractive_index_at_589_nm_by_polarisation": {"along b": 1.64, "at 17° from c": 1.81, "at 25° from a": 1.97}, "birefringence_at_long_wavelengths": 0.294, "birefringence_at_589_nm": 0.323, "abbe_number": 24, "onset_of_direct_absorption_at_1_per_μm_eV": 4.1, "onset_above_band_gap_eV": 0.17, "onset_of_direct_absorption_at_10_per_μm_eV": 4.28, "direct_absorption_at_589_nm_per_μm": 0, "efficiency_of_an_ideal_solar_cell_0.5_μm_thick_by_direct_absorption_percent": 0.0}, "structure": {"cell": {"a": 10.456, "b": 12.784, "c": 8.779, "beta": 97.74}, "sites": [["Zn", "4e", 0, 0.2515, 0.25], ["C", "8f", 0.0717, 0.3774, 0.9848], ["C", "8f", 0.1729, 0.1175, 0.9109], ["C", "8f", 0.2402, 0.3397, 0.1755], ["C", "8f", 0.2232, 0.0792, 0.0553], ["N", "8f", 0.054, 0.3783, 0.5674], ["N", "8f", 0.1126, 0.3364, 0.1259], ["N", "8f", 0.1522, 0.4184, 0.8923], ["H", "8f", 0.0853, 0.4045, 0.6763], ["H", "8f", 0.0706, 0.1148, 0.8713], ["H", "8f", 0.1174, 0.3371, 0.5142], ["H", "8f", 0.1603, 0.0472, 0.1324], ["H", "8f", 0.2297, 0.1942, 0.7121], ["Cl", "8f", 0.1283, 0.1522, 0.4158]], "relaxed_in": "r²SCAN+rVV10", "starting_structure": "a measured one from the Crystallography Open Database"}, "ground_state": {"method": "r²SCAN+rVV10", "program": "dft", "energy_above_hull_meV_per_atom": 152, "magnetic_order": "none"}, "notes_on_the_results": {"notes": ["Every transition is moved up by 0.85 eV, which makes the least direct gap 4.10 eV, as in HSE06. The band gap in HSE06 is 3.93 eV, and without phonons nothing is absorbed between the two.", "The transition across r²SCAN+rVV10's least direct gap, at a point near k = (0.5, 0.2, 0.06), is weak: its Kane energy 2|p|²/m is 0.05 eV, as a mean over polarisations. The first transition at that point whose mean Kane energy is 1 eV or more lies 1.52 eV higher.", "Some polarisation reaches 1 per μm at 4.10 eV, and at 4.21 eV all of them do, a spread of 0.11 eV. The first polarisation lies along b and the last along a, 90° apart.", "Up to 11 eV, the mean ε₂, smoothed by 0.1 eV, has peaks of 1.8 at 4.4 eV, 4.9 at 5.7 eV, 2.6 at 7.1 eV and 2.0 at 8.5 eV.", "The remaining notes are on the crystal's structure and ground state.", "Its volume ends 8% smaller than in the measured structure from which it began. The calculation leaves out thermal and zero-point expansion."]}, "run_times": {"this_property": ["HSE06 single point with band energies (54 atoms, 12 k-points, bands at 4 k-points): 37 s on 16 vCPUs (Intel Xeon).", "r²SCAN+rVV10 single point with independent-particle optics (54 atoms, 36 k-points, 18-point k-mesh for the optics, 235 bands, k·p interpolation between the k-points): 50 s on 16 vCPUs (Intel Xeon).", "r²SCAN+rVV10 single point with independent-particle optics (54 atoms, 36 k-points, 1 k-point for the optics, 78 empty bands): 44 s on 16 vCPUs (Intel Xeon).", "Together these used 35 vCPU-minutes."]}}